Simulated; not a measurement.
{"formula": "ZnSnP2", "space_group": "I-42d", "property": "relaxed structure and ground state", "method": {"name": "BLYP", "program": "dft", "in_general": "The crystal is relaxed with density functional theory in a plane-wave PAW code, using BLYP, a GGA functional, with spin. DFT starts from a learned potential's guess (PET-MAD or PET-OMat) where that lies near the starting structure, and from the starting structure too where the guess goes far. A few collinear magnetic orders are tried wherever a moment survives, and the relaxation keeps the starting symmetry unless such an order lowers it. All this is at 0 K, for perfectly ordered crystals, without zero-point energy, spin–orbit coupling, a Hubbard U or long-range dispersion forces."}, "values": {"volume_Å3_per_atom": 24.63, "density_g_per_cm3": 4.15, "formation_energy_eV_per_atom": -0.234, "band_gap_eV": 0.28, "least_direct_gap_eV": 0.28, "magnetic_order": "none"}, "structure": {"cell": {"a": 5.815, "c": 11.657}, "sites": [["Zn", "4a", 0, 0, 0], ["Sn", "4b", 0, 0, 0.5], ["P", "8d", 0.2292, 0.25, 0.125]], "relaxed_in": "BLYP", "starting_structure": "a calculated one from the Materials Project", "before_relaxation": {"space_group": "I-42d", "cell": {"a": 5.648, "c": 11.324}, "sites": [["Zn", "4a", 0, 0, 0], ["Sn", "4b", 0, 0, 0.5], ["P", "8d", 0.2286, 0.25, 0.125]]}}, "notes_on_the_results": {"notes": ["Relaxed ZnSnP₂: space group I-42d, 8 atoms in the primitive cell, 24.63 Å³ per atom, 4.15 g/cm³", "Neighbours: Zn has 4 P at 2.45 Å [ZnP₄ tetrahedron]. Sn has 4 P at 2.59 Å [SnP₄ tetrahedron]. P has 2 Zn at 2.45 Å and 2 Sn at 2.59 Å.", "Formation energy: −0.234 eV per atom, from hcp Zn (space group P6_3/mmc), grey Sn (space group Fd-3m) and black P (space group Cmce; measured enthalpies start from red P or else from white P, which lies higher).", "Magnetism: no moments survive from a start with parallel spins.", "Band gap (BLYP): 0.28 eV, direct, at Γ."]}, "run_times": {"this_calculation": ["BLYP single point, 5 runs (8 atoms): from 2 s (75 k-points, light settings) to 9 s (75 k-points, spin-polarised, light settings) on 4 vCPUs, summing to 28 s.", "BLYP relaxation (8 atoms, 5×5×5 k-mesh, 6 steps): 35 s on 4 vCPUs (Intel Xeon).", "BLYP single point with band energies, 3 runs (8 atoms, 147 k-points): from 5 s (bands at 3 k-points) to 23 s (bands at 70 k-points) on 4 vCPUs, summing to 38 s.", "Together these used 6.7 vCPU-minutes."]}}